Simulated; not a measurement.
{"formula": "Pd7Cu2Zn2", "space_group": "C2/m", "property": "relaxed structure and formation energy", "method": {"name": "r²SCAN", "program": "dft", "known_error": "On alloys and other crystals with few anions or none in our tests, it missed measured formation enthalpies by 0.05 eV per atom and volumes by 1.5% on average. Its competing phases and elements may have used any of our builds. Put on one zero, their energies agreed within 0.13 meV per atom in nine of ten, but about one magnetic run in fifty ended in another state."}, "notes": ["A learned potential took the relaxation's first steps, and DFT finished it. No distortion of lower symmetry was looked for, except any that an order of spins or orbitals brings, so the crystal may be unstable against one.", "The hull is built from a list of measured and predicted phases of these elements, in the same method. Most of those were relaxed by a learned potential and then loosely by DFT, which in a few left the potential's cell as it was.", "In our tests the cohesive energies of 22 transition metals missed by 0.4 eV per atom on average, and a compound carries its elements' errors in proportion.", "The states at the Fermi level are averaged over about 0.1 eV.", "A label such as Pd1 counts that element's sites, in the structure's order.", "The formation energy is relative to fcc Pd (ferromagnetic in r²SCAN, unlike the real metal; the moments lower that metal by about 10 meV per Pd atom), fcc Cu and hcp Zn.", "Our list of phases has no other structure of this formula, so none was compared."], "structure": {"cell": {"a": 6.564, "b": 7.428, "c": 6.602, "beta": 104.11}, "sites": [["Pd", "2a", 0, 0, 0], ["Pd", "4i", 0.1601, 0, 0.4178], ["Pd", "8j", 0.2193, 0.3114, 0.1922], ["Cu", "4h", 0, 0.3129, 0.5], ["Zn", "4i", 0.3935, 0, 0.1574]], "relaxed_in": "r²SCAN", "before_relaxation": {"source": "a calculated one from the Alexandria database", "space_group": "C2/m", "cell": {"a": 6.667, "b": 7.495, "c": 6.69, "beta": 103.94}, "sites": [["Pd", "2a", 0, 0, 0], ["Pd", "4i", 0.158, 0, 0.4159], ["Pd", "8j", 0.2213, 0.3118, 0.1938], ["Cu", "4h", 0, 0.3149, 0.5], ["Zn", "4i", 0.3934, 0, 0.1557]]}}, "values": {"formation_energy_eV_per_atom": -0.227, "energy_above_hull_meV_per_atom": 88, "cohesive_energy_eV_per_atom": 3.81, "band_gap_eV": 0.0, "states_at_fermi_level_per_eV_per_atom": 0.4, "unenhanced_sommerfeld_coefficient_mJ_per_K2_per_mol_of_atoms": 0.95, "density_g_per_cm3": 10.67, "volume_Å3_per_atom": 14.19, "magnetic_order": "none", "dimensions_of_bonding": 3, "is_polar": false, "nearest_neighbours_Å": {"Pd–Zn": 2.52, "Pd–Cu": 2.56}, "neighbours": {"Pd1": "2 Zn at 2.54 Å and 10 Pd (2 at 2.70 and 8 at 2.85 Å) [icosahedron]", "Pd2": "1 Zn at 2.57 Å, 4 Cu (2 at 2.57 and 2 at 2.66 Å) and 8 Pd (6 at 2.59 to 2.87 and 2 at 3.23 Å)", "Pd3": "3 Zn (1 at 2.52, 1 at 2.62 and 1 at 2.65 Å), 2 Cu at 2.56 and 2.76 Å and 7 Pd (6 at 2.80 to 2.87 and 1 at 3.23 Å)", "Cu": "8 Pd at 2.56 to 2.76 Å, 2 Zn at 2.60 Å and 1 Cu at 2.78 Å", "Zn": "8 Pd at 2.52 to 2.65 Å, 2 Cu at 2.60 Å and 1 Zn at 2.77 Å"}, "lowest_mixture_of_other_formulas": [{"formula": "Pd3Cu2Zn", "space_group": "P-3m1", "share_of_atoms": 0.545, "formation_energy_eV_per_atom": -0.336, "structure_is_by_analogy": true}, {"formula": "Pd8Zn", "space_group": "I4/mmm", "share_of_atoms": 0.273, "formation_energy_eV_per_atom": -0.166, "structure_is_from": "OQMD"}, {"formula": "Pd2Zn", "space_group": "Pnma", "share_of_atoms": 0.182, "formation_energy_eV_per_atom": -0.48, "structure_is_from": "the Materials Project"}], "energy_above_that_mixture_meV_per_atom": 88}, "notes_on_the_results": {"notes": ["No lower state came from starting with parallel or opposed spins."]}, "run_times": {"relaxation_and_ground_state": ["The learned potential PET-MAD, first guess at the structure, which DFT may not use (11 atoms): 9 s on 4 vCPUs (AMD EPYC).", "r²SCAN single point, 4 runs (11 atoms): from 30 s (245 k-points, light settings) to 34 s (63 k-points, spin-polarised) on 4 vCPUs (Intel Xeon), summing to 2.1 min.", "r²SCAN single point, 10 runs: from 10 s (11 atoms, 245 k-points, spin-polarised, light settings) to 39 s (22 atoms, 120 k-points, spin-polarised, light settings) on 16 vCPUs, summing to 3.5 min.", "r²SCAN relaxation, 2 runs (11 atoms): 20 s (252 k-points, 6 steps) and 34 s (600 k-points, 5 steps) on 16 vCPUs (Intel Xeon).", "r²SCAN single point with band energies (11 atoms, 288 k-points, bands at 399 k-points): 38 s on 16 vCPUs (Intel Xeon).", "Together these used 89 vCPU-minutes."]}}